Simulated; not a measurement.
{"formula": "LaTeI", "space_group": "Pmmn", "property": "refractive index and optical absorption", "method": {"name": "r²SCAN+rVV10 by independent particles, moved to HSE06's gap, without excitons, local fields, phonons or spin–orbit coupling", "program": "dft", "known_error": "In our tests on 54 crystals with direct gaps over 1.2 eV, it missed the refractive index measured below the gap by 3% on average, while Abbe numbers were about a quarter too high, and absorption near the edge was often only half the measured."}, "notes": ["Local fields would lower the index and the absorption most for light polarised perpendicular to its layers. In our tests on four layered semiconductors, that index less the one within the layers was 0.2 to 0.6 too high, so a large birefringence may be half the real one, and a small one many times too small or of the wrong sign. If p, d or f levels of Te and I form a band edge, spin–orbit coupling mixes them, which can brighten a weak or forbidden transition, though not one that parity forbids, and can shrink the spread between polarisations. r²SCAN+rVV10 misplaces the f levels of La, so the transitions from or to them are unreliable.", "The onsets share the error of HSE06's gap. In our tests on 150 semiconductors to which it gave 1 to 4 eV, HSE06 missed the measured gap by 0.3 eV on average, and was up to about 1 eV too narrow in ionic ones.", "The remaining notes are on the crystal's structure and ground state.", "The gap in r²SCAN+rVV10 is typically 20 to 30% too narrow, by our tests.", "With spin–orbit coupling a gap in r²SCAN+rVV10 is usually too narrow, so it needn't be nearer the real one than the gap without."], "caution": "Some of these results are doubtful; see the notes after them.", "structure": {"origin_choice": 2, "cell": {"a": 4.657, "b": 6.341, "c": 8.743}, "sites": [["La", "2a", 0.25, 0.25, 0.1511], ["Te", "2b", 0.25, 0.75, 0.105], ["I", "2b", 0.25, 0.75, 0.6001]], "relaxed_in": "r²SCAN+rVV10", "starting_structure": "a calculated one, made by putting other elements into a structure from the Materials Project or the Crystallography Open Database and relaxing it with the learned potential PET-OMat"}, "values": {"refractive_index_at_long_wavelengths": 2.41, "electronic_permittivity": 5.79, "refractive_index_at_589_nm": 2.66, "refractive_index_at_589_nm_by_polarisation": {"along a": 2.63, "along b": 2.85, "along c": 2.5}, "birefringence_at_long_wavelengths": 0.198, "birefringence_at_589_nm": 0.347, "abbe_number": null, "onset_of_direct_absorption_at_1_per_μm_eV": 2.87, "onset_above_band_gap_eV": 0.3, "onset_of_direct_absorption_at_10_per_μm_eV": 3.02, "direct_absorption_at_589_nm_per_μm": 0, "efficiency_of_an_ideal_solar_cell_0.5_μm_thick_by_direct_absorption_percent": 5.8}, "ground_state": {"method": "r²SCAN+rVV10", "program": "dft", "energy_above_hull_meV_per_atom": 76, "magnetic_order": "none"}, "notes_on_the_results": {"notes": ["Every transition is moved up by 0.33 eV, which makes the least direct gap 2.58 eV, as in HSE06. That is also its band gap.", "The transition across r²SCAN+rVV10's least direct gap, at Γ, is forbidden or nearly so: its Kane energy 2|p|²/m is under 0.01 eV. The first transition at that point whose mean Kane energy is 1 eV or more lies 0.49 eV higher.", "Some polarisation reaches 1 per μm at 2.85 eV, and at 2.99 eV all of them do, a spread of 0.14 eV. By axis, it is first reached at 2.85 eV along a, 2.89 eV along b and 2.99 eV along c.", "Up to 10 eV, the mean ε₂, smoothed by 0.1 eV, has peaks of 7.7 at 3.2 eV and 7.7 at 6.3 eV.", "The mean index rises by 0.2923 from 656 to 486 nm, for an Abbe number of 5.7, which doesn't count, since the crystal absorbs at or near those wavelengths.", "Sunlight (AM1.5G) offers 5.3 mA/cm² above the band gap of 2.58 eV, of which a film 500 nm thick on a mirror, with no reflection at its front, absorbs 2.8. With only the radiative loss of a perfect absorber with that gap, a film's efficiency would be 5.8%.", "Spin–orbit coupling, which is left out, narrows the least direct gap by 0.27 eV, and may move the onsets by as much.", "The remaining notes are on the crystal's structure and ground state.", "The crystal's relaxation moved far from the starting structure."]}, "run_times": {"this_property": ["HSE06 single point with band energies (6 atoms, 54 k-points, bands at 8 k-points): 11 s on 16 vCPUs (AMD EPYC).", "r²SCAN+rVV10 single point with independent-particle optics (6 atoms, 72 k-points, 36-point k-mesh for the optics, 112 bands, k·p interpolation between the k-points): 1.8 min on 4 vCPUs (Intel Xeon).", "r²SCAN+rVV10 single point with independent-particle optics (6 atoms, 72 k-points, 1 k-point for the optics, 39 empty bands): 22 s on 4 vCPUs (Intel Xeon).", "Together these used 12 vCPU-minutes."]}}